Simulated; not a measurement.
{"material": "amorphous SiO₂/largely crystalline HfO₂ with an oxide layer of 50% Ce and 50% Ge", "family": "dipole layers between amorphous silica and largely crystalline hafnia", "design": {"dopant": "Ge", "codopant": "Ce", "share": 50}, "added_cations_1e14_per_cm2": {"Ce": 3.63, "Ge": 3.63}, "method": "Learned potentials made this structure. NEP89 quenched the two films, and PET-MAD relaxed them, and then, with every mass set to 25 u, melted the middle of the stack at 5000 K, held it at 3200 K for 4.5 ps, cooled it to 1400 K in 9 ps and then to 100 K, and relaxed it. r²SCAN at 500 eV (PAW, Γ point, dipole correction) then relaxed it for up to 12 steps, towards 0.12 eV/Å. Atoms tagged 0 stayed where the potentials put them, and those tagged 2 moved as one body. The undoped stacks' and crystalline oxides' values were calculated beforehand in the DFT code, with the same PAW files. A threshold shift is the vacuum step of a blank, which is the same stack with a layer of HfO₂, less this stack's.", "check_against_measurements": "This method missed its check: for six elements, differences between mean shifts were 0.32 V off, where 0.25 was allowed and predicting no change gives 0.44. That supports a large change's direction, and not its size. The other quantities are unchecked. No measured shift was compared for Ce. No measured shift was compared for Ge.", "limits": "There is no silicon channel, gate metal or fixed charge, and the layer was put at the interface by hand. The potentials have no explicit long-range electrostatics. PET-MAD's energies favour large dipoles more than r²SCAN's do, so it probably exaggerates differences between layers. The slab's free faces can set its gap. The melt's height is fixed by an assumed volume for each oxide, which the added thickness mostly repeats.", "note": "This is one small glass. Its step scatters from glass to glass by 0.6 to 1.2 V, depending on the layer, so only the mean of many is a prediction. A state's shares are as the DFT code divides it among the atoms, and another division would give other shares.", "zero_of_the_shifts": "The blank only adds HfO₂ to HfO₂, which should shift nothing, yet its vacuum step lies 0.26 ± 0.05 V from that of the stack with no layer, for an unknown cause. So the zero of these shifts is unsure by about that much, and those from the blank were mostly more negative than the measured ones.", "threshold_shift_of_all_cells_V": {"mean": -0.392, "standard_error": 0.061, "cells": 122, "mean_from_the_stack_with_no_layer": -0.126}, "r2SCAN": {"vacuum_step_hafnia_less_silica_eV": -1.333, "slab_gap_eV": 1.031, "highest_filled_state_shares": {"Si": 0.0, "O": 0.95, "Hf": 0.05, "Ge": 0.0, "Ce": 0.0}, "lowest_empty_state_shares": {"Si": 0.0, "O": 0.03, "Hf": 0.0, "Ge": 0.0, "Ce": 0.97}, "threshold_shift_V": -0.972, "largest_force_left_eV_per_angstrom": 0.08, "dopants": {"Ce": {"effective_coordination_number": 4.55, "oxygen_bond_angstrom": 2.208, "share_of_its_oxygens_on_Si": 0.58, "share_of_its_oxygens_on_Hf": 0.32}, "Ge": {"effective_coordination_number": 4.17, "oxygen_bond_angstrom": 1.77, "share_of_its_oxygens_on_Si": 0.38, "share_of_its_oxygens_on_Hf": 0.44}}, "Si_O_Si_bridges": 36, "oxygens_on_one_Si": 24, "O_O_bonds": 0}, "structure_from_the_learned_potentials": {"cell_angstrom": [10.5, 10.5, 30.0], "elements": "Si O Si Si Si O O Si O O Si O O O O O Si O Si O O O O Si O Si Si O O O O Si O O O Si Si Si O O O Si Si Si Si O Si O O O O O O Si O O Si O O O O O O O O O Si O O Si O O Hf Hf O O O O Hf O Hf O O O O O O O Hf O O O O Hf Hf O O O Hf Hf O O Hf Hf O O O Hf O O O O O O O Hf Hf O Hf O O O O O O O O Hf O Hf O Hf Hf O O Hf O Hf O Hf O Hf Hf O O O Ge O O O O O Ge Ge Ce O O O O Ce O Ge O Ce O O Ce O", "tags": "000101000001100001110101011000110100001110110110101011000011010011101011212221211122111211212222122122212211221122212211112211121211211221221111111111111111111111111111", "positions_angstrom": [[4.517, 4.554, 6.479], [3.075, 4.313, 7.173], [4.161, 9.939, 6.497], [8.387, 0.168, 12.756], [8.043, 7.101, 6.562], [9.667, 8.811, 16.614], [4.951, 3.144, 5.823], [3.866, 0.668, 8.977], [1.1, 3.578, 8.84], [8.564, 9.489, 8.928], [5.426, 1.963, 6.84], [0.282, 8.321, 10.363], [5.978, 3.476, 16.085], [9.339, 2.092, 8.568], [1.422, 2.11, 6.732], [8.844, 5.83, 5.966], [1.598, 0.598, 7.313], [3.168, 1.403, 12.69], [3.51, 0.031, 11.908], [2.409, 6.884, 10.636], [9.036, 8.365, 6.624], [5.722, 0.409, 14.926], [6.899, 2.22, 7.406], [1.311, 4.992, 17.479], [2.257, 0.732, 8.791], [5.623, 5.295, 11.209], [1.546, 8.063, 11.349], [7.51, 6.721, 8.06], [4.508, 1.939, 8.194], [8.569, 0.456, 6.671], [2.291, 9.492, 11.618], [0.205, 7.764, 14.041], [5.689, 4.797, 7.586], [1.185, 8.663, 14.96], [2.621, 10.382, 6.277], [6.006, 6.187, 8.359], [9.541, 4.578, 6.681], [8.461, 1.982, 7.186], [5.696, 8.254, 14.566], [5.731, 6.215, 9.895], [7.346, 4.824, 13.946], [9.264, 9.726, 7.461], [5.572, 7.142, 15.782], [5.719, 9.732, 13.875], [1.624, 3.633, 7.286], [1.128, 7.269, 12.742], [1.9, 2.452, 16.104], [5.227, 0.574, 6.025], [8.116, 7.582, 11.112], [0.638, 4.596, 6.422], [3.152, 2.456, 15.097], [5.017, 7.252, 7.638], [3.375, 10.176, 16.32], [9.687, 1.517, 15.05], [9.304, 4.631, 8.315], [4.519, 5.859, 5.488], [5.155, 7.275, 6.011], [0.322, 10.137, 7.505], [7.152, 9.616, 13.075], [4.912, 3.418, 13.499], [6.736, 7.377, 5.627], [4.851, 5.816, 15.171], [4.384, 8.617, 5.59], [4.37, 9.854, 8.136], [9.938, 6.573, 14.852], [10.02, 3.7, 10.783], [3.403, 2.779, 13.534], [8.979, 3.137, 6.164], [4.577, 9.711, 12.766], [10.008, 3.449, 9.2], [4.209, 0.518, 10.523], [2.502, 6.055, 17.644], [3.64, 2.91, 22.991], [1.79, 4.672, 20.636], [8.883, 1.499, 22.506], [3.642, 1.538, 24.466], [1.893, 4.028, 22.689], [5.745, 1.765, 17.992], [0.141, 2.914, 22.987], [10.375, 5.72, 17.53], [6.67, 8.922, 19.169], [5.371, 4.141, 19.027], [5.388, 1.5, 22.505], [3.638, 6.798, 24.436], [3.316, 8.372, 20.71], [8.618, 9.853, 19.103], [7.392, 8.155, 20.924], [1.895, 9.285, 22.677], [3.572, 7.404, 18.708], [6.637, 0.17, 20.38], [7.14, 4.359, 24.51], [2.626, 0.689, 19.878], [3.637, 4.356, 24.512], [0.144, 8.168, 22.958], [5.388, 5.506, 24.075], [8.889, 4.025, 22.695], [7.056, 9.706, 17.222], [3.646, 9.594, 24.496], [8.893, 0.244, 24.083], [9.029, 6.908, 16.7], [5.388, 4.026, 22.699], [0.142, 4.358, 24.504], [7.143, 8.165, 22.962], [1.52, 9.739, 16.603], [0.14, 6.798, 24.429], [5.386, 6.753, 22.483], [0.127, 8.139, 20.834], [0.934, 1.745, 19.19], [5.398, 9.283, 22.68], [1.893, 6.758, 22.479], [9.397, 8.396, 13.302], [0.796, 1.365, 15.464], [7.138, 1.54, 24.467], [0.145, 9.596, 24.496], [0.142, 1.539, 24.456], [8.854, 3.904, 19.933], [3.644, 8.166, 22.959], [7.138, 6.798, 24.438], [8.989, 7.019, 20.349], [5.516, 7.117, 19.421], [9.443, 0.343, 13.961], [9.33, 2.053, 19.105], [8.884, 6.754, 22.48], [7.147, 9.595, 24.501], [10.296, 5.428, 20.37], [3.489, 3.147, 20.905], [1.975, 8.709, 18.375], [1.892, 5.506, 24.068], [4.765, 7.75, 17.012], [7.138, 2.912, 22.992], [0.154, 0.345, 20.576], [8.618, 0.834, 20.518], [8.89, 5.506, 24.07], [3.386, 5.796, 20.153], [7.53, 5.401, 20.525], [5.395, 0.244, 24.084], [1.896, 1.502, 22.504], [5.231, 0.137, 16.861], [8.893, 9.283, 22.678], [1.896, 0.244, 24.081], [7.478, 2.694, 20.85], [1.666, 9.421, 20.299], [5.484, 5.486, 20.483], [4.164, 4.557, 11.041], [4.848, 9.807, 18.754], [0.325, 3.043, 20.884], [8.932, 10.228, 17.393], [2.307, 3.827, 12.932], [1.361, 3.98, 16.203], [8.22, 7.347, 18.535], [1.391, 3.942, 18.786], [7.972, 4.044, 18.104], [6.382, 3.446, 17.767], [9.117, 8.845, 10.464], [4.756, 1.336, 20.095], [0.236, 0.253, 17.854], [9.116, 10.332, 11.37], [5.756, 6.362, 12.428], [7.63, 1.583, 12.524], [7.622, 7.158, 13.154], [9.433, 2.931, 14.352], [5.785, 4.429, 14.646], [8.751, 1.154, 16.34], [8.427, 3.48, 12.493], [6.888, 4.277, 11.249], [7.161, 6.776, 15.94], [2.127, 4.858, 11.129], [2.237, 1.846, 17.539]]}, "structure_after_r2SCAN": {"cell_angstrom": [10.5, 10.5, 30.0], "elements": "Si O Si Si Si O O Si O O Si O O O O O Si O Si O O O O Si O Si Si O O O O Si O O O Si Si Si O O O Si Si Si Si O Si O O O O O O Si O O Si O O O O O O O O O Si O O Si O O Hf Hf O O O O Hf O Hf O O O O O O O Hf O O O O Hf Hf O O O Hf Hf O O Hf Hf O O O Hf O O O O O O O Hf Hf O Hf O O O O O O O O Hf O Hf O Hf Hf O O Hf O Hf O Hf O Hf Hf O O O Ge O O O O O Ge Ge Ce O O O O Ce O Ge O Ce O O Ce O", "tags": "000101000001100001110101011000110100001110110110101011000011010011101011212221211122111211212222122122212211221122212211112211121211211221221111111111111111111111111111", "positions_angstrom": [[4.517, 4.554, 6.479], [3.075, 4.313, 7.173], [4.161, 9.939, 6.497], [8.183, 0.099, 12.825], [8.043, 7.101, 6.562], [9.434, 8.747, 16.692], [4.951, 3.144, 5.823], [3.866, 0.668, 8.977], [1.1, 3.578, 8.84], [8.564, 9.489, 8.928], [5.426, 1.963, 6.84], [0.13, 8.278, 10.442], [5.873, 3.386, 16.122], [9.339, 2.092, 8.568], [1.422, 2.11, 6.732], [8.844, 5.83, 5.966], [1.598, 0.598, 7.313], [2.984, 1.391, 12.689], [3.373, 0.032, 11.904], [2.286, 6.879, 10.72], [9.036, 8.365, 6.624], [5.48, 0.336, 14.996], [6.899, 2.22, 7.406], [1.097, 4.919, 17.552], [2.257, 0.732, 8.791], [5.506, 5.246, 11.204], [1.402, 8.063, 11.417], [7.51, 6.721, 8.06], [4.508, 1.939, 8.194], [8.569, 0.456, 6.671], [2.141, 9.502, 11.629], [0.012, 7.736, 14.088], [5.689, 4.797, 7.586], [0.958, 8.63, 15.036], [2.621, 10.382, 6.277], [6.006, 6.187, 8.359], [9.541, 4.578, 6.681], [8.461, 1.982, 7.186], [5.41, 8.181, 14.587], [5.671, 6.151, 9.887], [7.174, 4.744, 13.94], [9.264, 9.726, 7.461], [5.369, 7.073, 15.808], [5.504, 9.669, 13.935], [1.624, 3.633, 7.286], [0.984, 7.261, 12.807], [1.686, 2.376, 16.175], [5.227, 0.574, 6.025], [7.95, 7.551, 11.137], [0.638, 4.596, 6.422], [2.928, 2.372, 15.147], [5.017, 7.252, 7.638], [3.14, 10.066, 16.392], [9.473, 1.458, 15.108], [9.304, 4.631, 8.315], [4.519, 5.859, 5.488], [5.155, 7.275, 6.011], [0.322, 10.137, 7.505], [6.97, 9.54, 13.193], [4.725, 3.346, 13.567], [6.736, 7.377, 5.627], [4.687, 5.721, 15.21], [4.384, 8.617, 5.59], [4.37, 9.854, 8.136], [9.709, 6.545, 14.867], [9.987, 3.706, 10.788], [3.219, 2.723, 13.596], [8.979, 3.137, 6.164], [4.422, 9.703, 12.772], [10.008, 3.449, 9.2], [4.13, 0.517, 10.544], [2.297, 5.978, 17.692], [3.354, 2.808, 23.06], [1.49, 4.632, 20.726], [8.598, 1.397, 22.575], [3.356, 1.436, 24.534], [1.607, 3.926, 22.758], [5.453, 1.705, 18.074], [-0.144, 2.812, 23.055], [10.172, 5.672, 17.568], [6.408, 8.81, 19.208], [5.093, 4.129, 19.037], [5.103, 1.398, 22.574], [3.352, 6.696, 24.505], [3.045, 8.3, 20.782], [8.368, 9.749, 19.17], [7.132, 8.088, 20.98], [1.609, 9.183, 22.746], [3.333, 7.338, 18.77], [6.351, 0.063, 20.43], [6.855, 4.256, 24.579], [2.354, 0.583, 19.955], [3.351, 4.254, 24.58], [-0.142, 8.066, 23.026], [5.103, 5.404, 24.144], [8.603, 3.923, 22.763], [6.816, 9.661, 17.284], [3.361, 9.492, 24.564], [8.608, 0.142, 24.152], [8.817, 6.853, 16.757], [5.103, 3.924, 22.768], [-0.143, 4.256, 24.573], [6.858, 8.063, 23.03], [1.279, 9.698, 16.688], [-0.146, 6.696, 24.498], [5.1, 6.651, 22.552], [-0.163, 8.045, 20.901], [0.676, 1.669, 19.286], [5.112, 9.181, 22.749], [1.607, 6.656, 22.548], [9.235, 8.374, 13.303], [0.577, 1.297, 15.536], [6.852, 1.438, 24.536], [-0.141, 9.494, 24.564], [-0.143, 1.437, 24.525], [8.568, 3.801, 20.047], [3.359, 8.063, 23.028], [6.852, 6.696, 24.507], [8.696, 6.928, 20.41], [5.242, 7.043, 19.53], [9.255, 0.29, 14.012], [9.062, 1.955, 19.216], [8.599, 6.652, 22.549], [6.861, 9.493, 24.57], [10.012, 5.345, 20.434], [3.249, 3.039, 20.963], [1.716, 8.631, 18.446], [1.606, 5.404, 24.137], [4.607, 7.643, 17.083], [6.852, 2.81, 23.061], [-0.111, 0.261, 20.661], [8.348, 0.712, 20.6], [8.604, 5.404, 24.139], [3.101, 5.722, 20.226], [7.24, 5.311, 20.61], [5.11, 0.142, 24.153], [1.611, 1.4, 22.573], [4.983, 0.076, 16.927], [8.607, 9.181, 22.747], [1.61, 0.142, 24.15], [7.179, 2.579, 20.926], [1.376, 9.312, 20.374], [5.195, 5.392, 20.565], [4.017, 4.555, 11.058], [4.579, 9.703, 18.787], [0.061, 2.968, 20.953], [8.69, 10.174, 17.465], [2.145, 3.808, 12.997], [1.151, 3.901, 16.28], [7.947, 7.242, 18.566], [1.146, 3.883, 18.866], [7.715, 3.938, 18.214], [6.119, 3.375, 17.841], [8.965, 8.81, 10.494], [4.476, 1.202, 20.191], [-0.026, 0.2, 17.943], [8.878, 10.287, 11.415], [5.618, 6.298, 12.434], [7.43, 1.522, 12.609], [7.444, 7.13, 13.209], [9.256, 2.872, 14.388], [5.636, 4.344, 14.694], [8.53, 1.093, 16.386], [8.278, 3.396, 12.51], [6.736, 4.191, 11.266], [6.978, 6.755, 15.896], [1.989, 4.865, 11.214], [2.0, 1.749, 17.61]]}, "run_times": ["melt and quench of 2 cells with the learned potential PET-MAD, 64 runs (168 atoms): 2,917 to 5,629 s each on 4 vCPUs (AMD EPYC, Intel Xeon).", "r²SCAN relaxation, 128 runs (168 atoms): 474 to 12,619 s each on 16 vCPUs (AMD EPYC, Intel Xeon).", "HSE06 single point, 4 runs (168 atoms): 518 to 1,249 s each on 16 vCPUs (AMD EPYC, Intel Xeon)."]}